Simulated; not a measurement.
{"step": "SiH4* → SiH3* + H*", "covered_by": "iPr-dad*, 1 in the cell, or 0.6 a nm²", "abbreviations": {"iPr-dad": "1,4-diisopropyl-1,4-diazabutadiene, C8H16N2"}, "face": "NiSi(111)", "about": "Part of a network of reactions for the thermal atomic layer deposition of NiSi on itself. The slab was cut from the crystal at rev-vdW-DF2's lattice (a = 5.156, b = 3.364, c = 5.600 Å), and is 8.2 Å thick, with its lowest 57% of atoms held and Ni and Si outermost. In rev-vdW-DF2 it had the lowest surface energy, by only 1 to 3%, of 39 endings of 9 low-index faces that aren't polar, each in its smallest cell, at chemical potentials midway between those of the film's equilibria with its two neighbouring solids. In rev-vdW-DF2's tests of this slab with Cl, CO and an adatom, a finer k-mesh than the energies' moved an energy of adsorption by up to 0.01 eV (0.8%), a wider cell (where the site was the same) by 0.009 eV (0.7%), and more held layers by 0.03 eV (2.3%), where the percentages are of those energies' mean size.", "method": "Plane-wave PAW DFT in our DFT code. rev-vdW-DF2 made the structures and vibrations, from starts that learned potentials proposed, and r²SCAN+rVV10, optB88-vdW and RPBE are single points on those structures. optB88-vdW is close kin to rev-vdW-DF2, so their agreement shows little. RPBE has no dispersion, so it binds large fragments too weakly, to the slab and to each other. A star marks what is adsorbed. Energies are electronic, with no zero-point energy unless they say so. PET-MAD ran with D3 dispersion. The slab is Ni56Si64, with its lowest 68 atoms held, in a cell of 1.54 nm² by 25 Å, with a dipole correction. Its k-mesh is 2×2 shifted for structures and 3×3 shifted for energies, which are extrapolated from a Gaussian smearing of 0.2 eV. Each energy had a search for lower electronic states. rev-vdW-DF2's also tested for a magnet, and the other methods have spin only where it found one. In a bond or a structure the slab's atoms are marked (s) and the layer's (l), and z is from the slab's highest atom under the layer alone. Atoms count as bonded within 1.22 times the sum of their covalent radii plus 0.1 Å, and hollows of different stacking aren't told apart. Wavenumbers are with the slab held still, so by the reduced mass the stretch of a bond to one of its atoms is too low, by up to about half where that atom is much the lighter. The layer is held still too, so the stretch of a heavy atom's bond to one of its light atoms can be several times too low. The layer's copies are spectators, and whatever the equation names is added to them. Every structure has that same count, which stay whole on the slab but are arranged anew, and its energy is taken against the layer alone, as its own search arranged it, which needn't be the lowest way. What is added can squeeze the spectators into the rest of a small cell, which can cost more than on a wide face at this coverage. Only a metal atom that is added, bare or in a complex, may bond to spectators, and not if one of its ligands is their like. Any other bond to one counts as another species, and so as another step. Whether such a layer would form, or last at a process's temperature, isn't tested here. Each reactant and product is at its lowest found, in a cell of its own with the whole layer. But SiH4* was sought by landing the free molecule, so a lower form may lie behind a barrier. A path may pass through such a form, and the values still count from the given one.", "the_layer_alone_in_rev-vdW-DF2": {"copies_by_their_bonds": {"C to 1 Si; N to 1 Si (×2)": 1}}, "search": "The learned potential PET-MAD began 18 scans and 40 guesses with the bonds half made, tried tops in 160 further arrangements of the spectators, and refined the lowest. DFT tried 4 of its lowest paths, and a lower one may exist. Moves between sites, of the spectators too, are taken to be faster than the step.", "known_errors": ["Against 15 barriers of small molecules on Ru, Rh, Ir and NiAl, derived from measurements (three are those of functionals that match molecular beams, one of them RPBE), the mean absolute error was 0.41 eV (46% of the mean size) in rev-vdW-DF2, 0.50 (55%) in r²SCAN+rVV10, 0.35 (39%) in optB88-vdW and 0.16 (18%) in RPBE. On average rev-vdW-DF2 put the 7 from the gas 0.56 eV (77%) too low, the 5 splittings on the surface 0.29 eV (31%) too low and the 3 recombinations 0.28 eV (22%) too high. In rev-vdW-DF2, 29 differences between them of over 0.2 eV (0.87 on average) were 58% off, and 86% had the right sign. So rev-vdW-DF2 missed our pass mark (0.2 eV and 25%, with differences under 50% off and 85% right in sign). RPBE met it. Trends between faces are barely tested. No measured case had a halogen, a precursor or a large ligand, or was on Mo or a silicide.", "That check is of clean faces. Among spectators only two values were checked, water's binding among O on Ru and CO's barrier to burning among O on Rh (with 0.44 of a layer, against the measured 0.5), and the mean absolute error was 0.18 eV (20% of the mean size) in rev-vdW-DF2, 0.33 (37%) in r²SCAN+rVV10, 0.18 (21%) in optB88-vdW and 0.27 (30%) in RPBE. These are too few for a pass.", "A lower arrangement may exist. A fragment that is no step's reactant has seldom had such a start.", "Of 161 random states and tops on covered faces, a search twice as long from another seed found one lower by over 0.1 eV for 29 (18%), by 1.12 eV at most, and only a higher one for 25. It found one for 1 of the 2 that had none.", "In 14 random cases with no spin in the narrower cells, VASP's r²SCAN+rVV10 gave the saddles' heights over their two ends within 0.008 eV of this program's on average (1.0% of their mean size), and 0.04 eV at worst."], "outcome": "The top is a saddle that was converged on DFT's forces, with a negative curvature along its mode. DFT relaxations from its two sides gave the structures before and after it. Those could stop at 0.05 eV/Å, so either may be a shelf and no true minimum.", "top_above_the_reactants_eV": {"covered": {"rev-vdW-DF2": 0.13, "r²SCAN+rVV10": -0.01, "optB88-vdW": 0.34, "RPBE": 0.31, "range": "0.35 eV, 177% of their mean size (0.35 eV without RPBE)"}, "clean": {"rev-vdW-DF2": 0.2, "r²SCAN+rVV10": 0.15, "optB88-vdW": 0.25, "RPBE": 0.25}}, "top_above_the_free_molecule_eV": {"covered": {"rev-vdW-DF2": -0.15, "r²SCAN+rVV10": -0.3, "optB88-vdW": 0.0, "RPBE": 0.44, "range": "0.74 eV, 333% of their mean size (0.30 eV without RPBE)", "signs": "differ, but only by RPBE's"}, "clean": {"rev-vdW-DF2": -0.07, "r²SCAN+rVV10": -0.13, "optB88-vdW": -0.06, "RPBE": 0.38}}, "top_above_the_products_eV": {"covered": {"rev-vdW-DF2": 1.38, "r²SCAN+rVV10": 1.47, "optB88-vdW": 1.56, "RPBE": 1.48, "range": "0.18 eV, 12% of their mean size (0.18 eV without RPBE)"}, "clean": {"rev-vdW-DF2": 1.41, "r²SCAN+rVV10": 1.59, "optB88-vdW": 1.44, "RPBE": 1.44}}, "reaction_energy_eV": {"covered": {"rev-vdW-DF2": -1.24, "r²SCAN+rVV10": -1.48, "optB88-vdW": -1.22, "RPBE": -1.17, "range": "0.31 eV, 24% of their mean size (0.26 eV without RPBE)", "signs": "agree"}, "clean": {"rev-vdW-DF2": -1.21, "r²SCAN+rVV10": -1.43, "optB88-vdW": -1.19, "RPBE": -1.19}}, "rise_of_the_top_from_the_clean_face_eV": {"rev-vdW-DF2": -0.08, "r²SCAN+rVV10": -0.17, "optB88-vdW": 0.06, "RPBE": 0.06, "range": "0.23 eV, of values near zero (0.23 eV without RPBE)", "signs": "differ"}, "entrance": "PET-MAD pressed the molecule through the layer onto the slab and lifted it off in several ways, and DFT relaxed only the highest point of the lowest one or two, with the height of its centre held and springs that keep its bonds from stretching far, which can raise it. A point whose layer then moved by over 0.8 Å is passed over, so the easiest way in may be lower. It lay 5.7 Å from the slab, and at -0.11 eV against the free molecule in rev-vdW-DF2. So no clear barrier over the gas was seen, but the potential may hide one further in. The layer moved by up to 0.3 Å in that relaxation, so a point further in may lie higher.", "rates": {"about": "By transition-state theory, at kT/h over the highest in free energy of the top and the two sides, with no tunnelling, diffusion or count of equivalent paths. Where two fragments meet, a constant is per site, and is to be multiplied by both coverages. The adsorbate's atoms vibrate harmonically on a rigid slab, with imaginary modes and those under 50 cm⁻¹ raised to that, which understates the entropy of what is loosely bound. They leave out the layer's own vibrations and the entropy of its arrangements.", "°C": [200, 300, 400], "forward": {"rev-vdW-DF2_zero_point_change_to_the_top_eV": -0.05, "rev-vdW-DF2_prefactor_over_the_top_at_300_°C_per_s": "3.1e+10", "log10_rate_constant_per_s": {"rev-vdW-DF2": [9.6, 9.7, 9.8], "r²SCAN+rVV10": [11.2, 11.0, 10.9], "optB88-vdW": [7.4, 7.9, 8.3], "RPBE": [7.7, 8.2, 8.5], "range": [3.8, 3.1, 2.6], "range_without_RPBE": [3.8, 3.1, 2.6]}}, "backward": {"rev-vdW-DF2_zero_point_change_to_the_top_eV": -0.05, "rev-vdW-DF2_prefactor_over_the_top_at_300_°C_per_s": "9.7e+11", "log10_rate_constant_per_s": {"rev-vdW-DF2": [-2.1, 0.4, 2.1], "r²SCAN+rVV10": [-3.1, -0.5, 1.4], "optB88-vdW": [-4.1, -1.3, 0.7], "RPBE": [-3.2, -0.6, 1.3], "range": [2.0, 1.7, 1.4], "range_without_RPBE": [2.0, 1.7, 1.4]}}, "from_the_gas": {"about": "Of an ideal gas that is trapped at every collision, and then either leaves or takes this step, on 15 sites a nm². It assumes a free way to where the path begins, which may be a ready hole in the layer, so the real chance may be orders of magnitude lower.", "collisions_per_site_and_s_at_10_Pa": [14000.0, 13000.0, 12000.0], "log10_chance_per_collision_if_the_way_in_is_free": {"rev-vdW-DF2": [-1.3, -1.5, -1.7], "r²SCAN+rVV10": [-0.2, -0.4, -0.6], "optB88-vdW": [-2.9, -2.9, -2.8], "RPBE": [-7.6, -6.7, -6.1], "range": [7.4, 6.3, 5.5], "range_without_RPBE": [2.7, 2.5, 2.2]}}}, "in_rev-vdW-DF2": {"apart": {"SiH4*": "it lies clear of the slab", "H*": "H to 1 Si", "SiH3*": "Si to 1 Si"}, "along_the_path": {"before": {"eV_against_the_top_on_the_structures_mesh": -0.06, "parting_Si1–H4_Å": 1.7, "bonded": "Si to 2 Ni and 1 Si; H to 1 Ni (×2)"}, "top": {"eV_against_the_top_on_the_structures_mesh": 0.0, "parting_Si1–H4_Å": 2.01, "bonded": "Si to 2 Ni and 1 Si; H to 1 Ni (×2)"}, "after": {"eV_against_the_top_on_the_structures_mesh": -0.81, "parting_Si1–H4_Å": 3.5, "bonded": "Si to 2 Ni and 1 Si; H to 1 Si; H to 1 Ni"}}, "at_the_top": {"bonds_to_the_slab_Å": {"Si1–Ni(s)": [2.27, 2.43], "Si1–Si(s)": [2.87], "H4–Ni(s)": [1.56], "H5–Ni(s)": [1.67]}, "own_bonds_Å": {"Si1–H2": 1.5, "Si1–H3": 1.5, "Si1–H5": 1.62}, "bader_charge_e": -0.05, "bader_charges_e": {"Si1": 2.02, "H2": -0.65, "H3": -0.64, "H4": -0.24, "H5": -0.54}, "work_function_eV": {"the_layer_alone": 3.88, "with_it": 3.82}, "wavenumbers_cm-1": "518i 106 181 296 370 493 538 639 736 901 1225 1475 1607 2097 2106", "to_the_nearest_spectators_Å": ["Si1–H(l) 4.00"], "structure_Å": "Si1 0.00 0.00 1.76; H2 -0.57 1.09 2.62; H3 0.69 -0.98 2.65; H4 1.57 1.15 1.26; H5 -1.33 -0.84 1.38; Ni(s) -1.16 -0.68 -0.27; Si(s) -0.82 1.80 -0.32; Ni(s) 1.18 0.51 -0.11; H(l) -0.99 -3.81 2.43"}}, "notes": ["Some of the clean face's values are from a cell of another width.", "On the clean face, the saddle's mode hardly changes the reacting Si–H distance, so it's mainly another motion, such as a turn, a slide or an approach to the slab.", "The two faces' tops are bound in unlike ways, so their difference includes a change of path.", "In RPBE the reactant lies above the free molecule at this structure, so barriers and rates from that state mean little there."], "run_times": ["a search for a fragment's layers with the learned potential PET-MAD (276 atoms): 7,691 s on 16 vCPUs (AMD EPYC).", "anneals by molecular dynamics, and relaxations with a learned potential, and not DFT (146 atoms): 81 s on one shared H100.", "relaxations with a learned potential, and not DFT (146 atoms): 2 s on one shared H100.", "rev-vdW-DF2 relaxation of a slab in our DFT code, 4 runs (146 atoms): 213 to 655 s each on 16 vCPUs (AMD EPYC).", "rev-vdW-DF2 single point on a slab in our DFT code, with a search for lower electronic states, 4 runs (146 to 151 atoms): 151 to 984 s each on 16 vCPUs (AMD EPYC, Intel Xeon).", "a search for a fragment's poses with the learned potential PET-MAD (125 atoms): 537 s on 16 vCPUs (Intel Xeon).", "a search for a step's saddles with the learned potential PET-MAD, 2 runs (125 to 151 atoms): 1,744 to 2,812 s each on 16 vCPUs (AMD EPYC, Intel Xeon).", "a search for a fragment's poses among spectators with the learned potential PET-MAD (151 atoms): 1,551 s on 16 vCPUs (Intel Xeon).", "rev-vdW-DF2 search for a saddle and its ends in our DFT code, with the learned potential PET-MAD choosing the steps (151 atoms): 3,097 s on 16 vCPUs (Intel Xeon).", "r²SCAN+rVV10 single point on a slab in our DFT code, with a search for lower electronic states, 2 runs (146 to 151 atoms): 288 to 611 s each on 16 vCPUs (AMD EPYC, Intel Xeon).", "optB88-vdW single point on a slab in our DFT code, with a search for lower electronic states, 2 runs (146 to 151 atoms): 130 to 265 s each on 16 vCPUs (AMD EPYC, Intel Xeon).", "RPBE single point on a slab in our DFT code, with a search for lower electronic states, 2 runs (146 to 151 atoms): 64 to 93 s each on 16 vCPUs (AMD EPYC).", "rev-vdW-DF2 force constants of an adsorbate by finite differences in our DFT code (151 atoms): 2,034 s on 16 vCPUs (Intel Xeon)."]}